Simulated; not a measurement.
{"formula": "Sc2NiPt2", "space_group": "Immm", "property": "plasma frequency and Fermi velocity", "method": {"name": "r²SCAN", "program": "The DFT code and BoltzTraP2 26.3.1", "known_error": "In our tests on 28 metals, its plasma frequencies missed the measured ones by 13% in the median and were mostly too high, most of all in the magnets Fe and FeSn, at 1.7 and 2.6 times the measured."}, "notes": ["BoltzTraP2 interpolated the bands from 1024 irreducible k-points. The sums over the Fermi surface are at 300 K, without spin–orbit coupling. The plasma frequency is Drude's, unscreened. All electrons are taken to have one mean free path λ, which isn't calculated. Correlations that make electrons heavier are left out.", "These are the figures of the magnetic order that is given, and can change much with that order."], "caution": "The crystal's structure or ground state is in some doubt; see the notes after the results.", "structure": {"cell": {"a": 4.14, "b": 5.482, "c": 7.632}, "sites": [["Sc", "4i", 0, 0, 0.301], ["Ni", "2b", 0, 0.5, 0.5], ["Pt", "4g", 0, 0.2605, 0]], "relaxed_in": "r²SCAN", "starting_structure": "a calculated one from the Alexandria database"}, "values": {"plasma_frequency_eV": 3.84, "rms_fermi_velocity_1e5_m_per_s": 3.23, "resistivity_times_mean_free_path_1e-16_ohm_m2": 12.2, "lowest_plasma_frequency_eV": 3.03, "highest_plasma_frequency_eV": 4.74, "resistivity_times_mean_free_path_along_best_axis_1e-16_ohm_m2": 8.22, "resistivity_times_mean_free_path_along_worst_axis_1e-16_ohm_m2": 17.3, "spin_polarisation_of_current_percent": 4}, "ground_state": {"method": "r²SCAN", "program": "dft", "energy_above_hull_meV_per_atom": 105, "magnetic_order": "ferromagnetic", "kind_of_order_is_decided_in_this_method": false}, "notes_on_the_results": {"notes": ["The plasma frequency is 4.74 eV along a, 3.53 along c and 3.03 along b, with a root mean square of 3.84.", "The resistivity times λ is 8.22 × 10⁻¹⁶ Ω m² along a, 14.8 along c and 17.3 along b, with a harmonic mean of 12.2.", "The mean plasma frequency is 2.77 eV for the majority spin and 2.66 eV for the minority spin, which add in squares. In these sums the two spins have 0.42 and 0.52 states per eV and atom, with root-mean-square velocities of 3.50 and 3.00 × 10⁵ m/s. With one relaxation time, the current's spin polarisation is 4%, in favour of the majority spin.", "The remaining notes are on the crystal's structure and ground state.", "The magnetic order is undecided, since the lowest states are too close to rank with confidence. DFT often gives a metal weak moments that the real one lacks, so this one's may not be real."]}, "run_times": {"this_property": ["r²SCAN single point with band energies, 6 runs (5 atoms, 1,152 k-points, spin-polarised): from 8 s (bands at 152 k-points) to 34 s (bands at 512 k-points) on 16 vCPUs, summing to 1.9 min.", "BoltzTraP2, band interpolation and Boltzmann transport, 3 runs (5 atoms, 10 bands): from 7 s (152 irreducible k-points) to 13 s (1,024 irreducible k-points) on 4 vCPUs (AMD EPYC), summing to 28 s.", "Together these used 32 vCPU-minutes."]}}